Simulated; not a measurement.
{"formula": "AcIrH4", "space_group": "C2/c", "property": "Mössbauer parameters", "of": {"nucleus": "193Ir"}, "method": {"name": "r²SCAN", "program": "dft", "known_error": "These runs use's own PAW data, which differ from the ground state's."}, "notes": ["Spin–orbit coupling is left out, which can move the gradients at and beside Ir. In our tests it moved some heavy elements' by next to nothing, and Bi's in Bi₂Se₃ by over half.", "The remaining notes are on the crystal's structure and ground state.", "The gap in r²SCAN is typically 20 to 30% too narrow, by our tests.", "With spin–orbit coupling a gap in r²SCAN is usually too narrow, so it needn't be nearer the real one than the gap without."], "values": {"sites": {"Ir": {"isomer_shift_mm_per_s": 1.05, "quadrupole_splitting_mm_per_s": 12.59, "Vzz_1e21_V_per_m2": 81.6, "asymmetry": 0.05, "Vzz_axis": "at 89° to its shortest bond (to H)"}}}, "structure": {"cell": {"a": 8.141, "b": 4.813, "c": 7.707, "beta": 105.17}, "sites": [["Ac", "4e", 0, 0.2187, 0.25], ["Ir", "4c", 0.25, 0.25, 0], ["H", "8f", 0.0416, 0.2889, 0.912], ["H", "8f", 0.2058, 0.0546, 0.5803]], "relaxed_in": "r²SCAN", "starting_structure": "a calculated one from the Open Quantum Materials Database"}, "ground_state": {"method": "r²SCAN", "program": "dft", "energy_above_hull_meV_per_atom": 0, "magnetic_order": "none"}, "notes_on_the_results": {"notes": ["The parameters are for atoms at rest. Velocities are for the γ ray of 73 keV. The splitting has the sign of eQVzz, for the ground level's tabulated quadrupole moment Q of +751 mb (Stone, IAEA, INDC(NDS)-0833, 2021).", "By Löwdin's projections in the DFT code, Ir's d orbitals hold 8.11 electrons, and dxy + dx²−y² − (dxz + dyz)/2 − dz² is −0.47, with z along the axis of Vzz. These counts move charge from anions to cations, so they compare only between sites with like neighbours, and to about 0.03 electron. A positive imbalance makes Vzz more positive, but uneven p orbitals, which aren't counted, often outweigh it.", "The isomer shift is against Ir metal, from the density at the nucleus by a straight line that is fitted to the measured shifts of 7 sites. So few sites make the known error itself unsure, and five of them are complex ions, which we calculated in salts of our own choice."]}, "run_times": {"this_property": ["r²SCAN single point with electric field gradients (12 atoms, 256 k-points): 16 s on 4 vCPUs (Intel Xeon).", "r²SCAN single point (12 atoms, 256 k-points): 33 s on 4 vCPUs (Intel Xeon).", "Together these used 3.3 vCPU-minutes."]}}